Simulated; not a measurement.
{"formula": "Dy2HfS5", "space_group": "Pnma", "property": "band gap", "method": {"name": "HSE06, without phonons or spin–orbit coupling, but for the values that name the coupling", "program": "our DFT code", "known_error": "In our tests on six semiconductors with 4f electrons in the core, HSE06's gap was narrower than the measured one, mostly an edge of absorption, by 0.35 eV on average and by up to 0.6."}, "notes": ["Real 4f levels can lie within the gap, and absorb light below it.", "The remaining notes are on the crystal's structure and ground state.", "Dy is calculated as trivalent, with its 4f electrons held in the core, so their moment and levels are left out. Its PAW file is pslibrary's, regenerated with an added f projector that was set by agreement with VASP.", "The ground state's values with spin–orbit coupling are our DFT code's without it, plus the changes that VASP finds in r²SCAN, since our DFT code can't add it with our PAW files that hold 4f electrons in the core."], "structure": {"cell": {"a": 11.524, "b": 7.719, "c": 7.243}, "sites": [["Dy", "8d", 0.1787, 0.0026, 0.0218], ["Hf", "4c", 0.4946, 0.25, 0.0751], ["S", "4c", 0.2073, 0.25, 0.3105], ["S", "4c", 0.3188, 0.25, 0.8324], ["S", "4c", 0.4966, 0.25, 0.4473], ["S", "8d", 0.0936, 0.0358, 0.6605]], "relaxed_in": "r²SCAN", "starting_structure": "a calculated one from the Materials Project"}, "values": {"band_gap_eV": 2.0, "gap_type": "direct", "valence_top_at": "Γ", "conduction_bottom_at": "Γ", "least_direct_gap_eV": 2.0, "band_gap_with_spin_orbit_eV": 1.96, "least_direct_gap_with_spin_orbit_eV": 1.96}, "ground_state": {"method": "r²SCAN", "program": "our DFT code", "energy_above_hull_meV_per_atom": 5, "band_gap_eV": 1.52, "band_gap_with_spin_orbit_eV": 1.47, "magnetic_order_without_4f_moments": "none"}, "notes_on_the_results": {"notes": ["The gap with spin–orbit coupling is HSE06's, less the 0.04 eV that the coupling takes from the gap in VASP's r²SCAN on this structure. That is only an estimate. The least direct gap with it is estimated in the same way. The coupling can't be added in our DFT code, since our PAW files with 4f electrons in the core are only scalar-relativistic."]}, "run_times": {"this_property": ["Our DFT code, HSE06 single point with band energies (32 atoms, 18 k-points, bands at 3 k-points): 5.7 min on 32 vCPUs (AMD EPYC)."]}}